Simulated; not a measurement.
{"formula": "LiCoAs", "space_group": "P4/nmm", "property": "altermagnetism and spin splitting", "method": {"name": "r²SCAN", "program": "dft", "known_error": "Its classing of a given order agreed with a second analysis for all 137 antiferromagnets in our tests, so it is as sure as the calculated order and structure."}, "notes": ["In the calculated order, spins are opposed in half of the Co–Co pairs at 2.67 Å and in all at 3.78 Å. The real crystal's pattern can be another.", "The remaining notes are on the crystal's structure and ground state.", "r²SCAN can give a metal moments that are too large, or that the real one lacks, and can choose the wrong order."], "caution": "The crystal's structure or ground state is in some doubt; see the notes after the results.", "values": {"is_altermagnet": false, "largest_spin_moment_within_a_sphere_μB": 0.85}, "structure": {"origin_choice": 2, "cell": {"a": 3.782, "c": 6.019}, "sites": [["Li", "2c", 0.25, 0.25, 0.3297], ["Co", "2a", 0.75, 0.25, 0], ["As", "2c", 0.25, 0.25, 0.7755]], "relaxed_in": "r²SCAN", "starting_structure": "a calculated one from the Materials Project"}, "ground_state": {"method": "r²SCAN", "program": "dft", "energy_above_hull_meV_per_atom": 0, "magnetic_order": "antiferromagnetic"}, "notes_on_the_results": {"notes": ["It isn't an altermagnet, since a translation takes one spin's atoms to the other's, which makes the two spins' bands the same at every k-point. None of the orders that were searched is one.", "The remaining notes are on the crystal's structure and ground state.", "In its magnetic order, a distortion strains the crystal by up to 1.2%, which is averaged out in the structure that is given."]}}